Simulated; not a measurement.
{"formula": "SrPd2GeSi", "space_group": "P4/nmm", "property": "orbital make-up of the electronic states", "method": {"name": "r²SCAN, with Löwdin's projections of the states", "program": "our DFT code", "known_error": "In our tests on 61 crystals, our DFT code and VASP agreed within 0.05 eV on a centre and 1 point on a share nine times in ten, but another choice of orbitals often changes a share by 10 to 60% of itself, and typically moves a centre by 0.1 eV, or by 0.3 for an early metal's d and 0.7 for a metal's p."}, "notes": ["Our DFT code projects the states on free atoms' orbitals, made orthogonal by Löwdin's method, and our own script averages over energy, so counts and shares are approximate.", "A shell's centre is the mean energy of the middle 80% of its filled states, over all its element's atoms, and its marks are the means around their 10% and 90% points. Its count includes its share of the bonds, so a formally empty shell has one too.", "Energies are from the Fermi level, and states are counted down to −12 eV, or −17 for Ge 4s, Ge 4p and Si 3p. A shell may have gaps between its marks, so its centre is a mean and needn't be a level. Weight in a distant band can pull a mark far out, and the centre too.", "Densities of states are of both spins, and are converged to about 5%, except beside narrow peaks and in dips. Those at the Fermi level are averaged over about 0.1 eV, so beside a steep edge they take in its tail.", "The rest of the states lies in shells that aren't named, such as most elements' outer s, or in no orbital, as between the atoms. Most metals' empty p shells aren't projected on, so their neighbours' counts and shares take in part of that weight.", "The empty d shell of Sr is projected on for the shares, and not for the counts.", "The d shell of Sr is wide enough to take in part of the neighbours' states, so its weight at the Fermi level can be too high."], "values": {"filled_shells": {"Pd 4d": {"electrons_per_atom": 9.3, "centre_eV": -3.71, "lower_mark_eV": -5.2, "upper_mark_eV": -2.1}, "Ge 4s": {"electrons_per_atom": 1.6, "centre_eV": -8.43, "lower_mark_eV": -10.6, "upper_mark_eV": -2.1}, "Ge 4p": {"electrons_per_atom": 2.9, "centre_eV": -3.0, "lower_mark_eV": -6.4, "upper_mark_eV": -0.4}, "Si 3p": {"electrons_per_atom": 3.0, "centre_eV": -3.17, "lower_mark_eV": -5.3, "upper_mark_eV": -0.4}}, "states_at_the_fermi_level_per_eV_per_atom": 0.46, "mean_states_per_eV_per_atom_in_ranges_from_the_fermi_level": {"−1.5 to 0 eV": 0.49, "−0.3 to 0 eV": 0.53, "0 to 0.3 eV": 0.42, "0 to 1.5 eV": 0.39}, "shares_at_the_fermi_level_percent": {"Si 3p": 26, "Pd 4d": 24, "Ge 4p": 20, "Sr 4d": 18, "Ge 4s": 3, "the rest": 9}, "states_at_the_fermi_level_per_eV_per_atom_of_its_element": {"Sr 4d": 0.42, "Pd 4d": 0.27, "Ge 4s": 0.061, "Ge 4p": 0.47, "Si 3p": 0.59}}, "structure": {"origin_choice": 2, "cell": {"a": 4.358, "c": 10.067}, "sites": [["Sr", "2c", 0.25, 0.25, 0.2517], ["Pd", "2a", 0.75, 0.25, 0], ["Pd", "2c", 0.25, 0.25, 0.6379], ["Ge", "2b", 0.75, 0.25, 0.5], ["Si", "2c", 0.25, 0.25, 0.8833]], "relaxed_in": "r²SCAN", "starting_structure": "a calculated one from the Open Quantum Materials Database"}, "ground_state": {"method": "r²SCAN", "program": "our DFT code", "energy_above_hull_meV_per_atom": 24, "magnetic_order": "none"}, "notes_on_the_results": {"notes": ["Within 1.5 eV of the Fermi level the density of states, per eV and atom and averaged over about 0.1 eV, is highest (0.57) at −0.80 eV. Within 1.5 eV of the Fermi level it is lowest (0.26) at the upper end of that range."]}, "run_times": {"this_property": ["Our DFT code, r²SCAN single point with density of states, 2 runs (10 atoms, 256 k-points, 1,575-point k-mesh for the density of states): 17 to 18 s each on 16 vCPUs (AMD EPYC).", "Of these, the runs added for the analysis of the shells (methods run: r²SCAN) used 4.8 vCPU-minutes.", "Of these, the runs added for the analysis of the Fermi level (methods run: r²SCAN) used 4.5 vCPU-minutes.", "A calculation may also rest on runs that weren't added for it."]}}